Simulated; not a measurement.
{"material": "amorphous In₇₀Zn₃₀ oxide", "family": "amorphous oxide semiconductors", "design": {"base": "In", "second": "Zn", "second_percent": 30, "third": null, "third_percent": 0, "fourth": null, "fourth_percent": 0}, "nominal_atomic_percent": {"In": 29.79, "O": 57.45, "Zn": 12.77}, "method": "One cell of this glass, which learned potentials quenched from the melt and DFT then relaxed. One cell's values scatter about the glass's. Springs kept the hot anions from pairing. So fast a quench leaves more disorder than a real glass has, and the composition may really crystallise or unmix. VASP then calculated the cells in r²SCAN+rVV10 at one k-point, without spin. A cell counts as relaxed if no force is over 0.15 eV/Å. A learned potential proposes how the ions follow a strain or a field, and directions in which it slides are pinned. That can leave one cell's modulus a fifth too high. The moduli are Voigt's averages, an upper bound. Neighbours are counted within 1.32 times the cation's usual distance to its three nearest anions, and their means are over the cations. The mean bond length averages each kind of bond's median. The formation energy is from the elements' crystals and molecules, whose runs had their own cutoff and k-meshes, with no correction. The electrons' responses are plain r²SCAN's. The spectrum is of independent electrons on a finer mesh, with the empty bands raised by HSE06's shift. Tauc's line is fitted where α is 30,000 to 200,000 per cm, and no gap is given where it ends well below the cells' lowest transitions. The index is at 633 nm, from ε∞ in a finite field, with that spectrum's dispersion.", "check_against_measurements": {"summary": "Against measurements on dense films and bulk glasses of oxides and oxynitrides, this method's mean error, and its root-mean-square error in a change, were: density 1% low and 5% (45 cases); Young's modulus 18% low and 21% (29 cases); index 1% high and 3% (34 cases); dielectric constant κ 3% low and 37% (76 cases); Tauc gap 13% low and 23% (31 cases, and 1 with no value). Over amorphous materials of all sorts, they were 1% high and 2% for 50 bond lengths, and 1% high and 13% for 53 coordination numbers. No formation energy or thermal conductivity was compared.", "properties": {"density": {"bar": "met", "least_change_taken_as_resolved": "12%"}, "Young's modulus": {"bar": "missed, with an error in a change of 21% (23% among films), against a bar of 11% and 64% for predicting no change", "least_change_taken_as_resolved": "26%"}, "refractive index": {"bar": "missed, with an error in a change of 4.1% among films, against a bar of 3.5% and 19% for predicting no change", "least_change_taken_as_resolved": "7%"}, "dielectric constant κ": {"bar": "missed, with an error in a change of 37% (45% among films), against a bar of 15% and 90% for predicting no change", "least_change_taken_as_resolved": "57%"}, "mean bond length": {"bar": "missed, with an error in a change of 2.7% among films, against a bar of 2% and 22% for predicting no change", "least_change_taken_as_resolved": "4%"}, "mean coordination number": {"bar": "missed, with an error in a change of 13% (15% among films), against a bar of 10% and 69% for predicting no change", "least_change_taken_as_resolved": "17%"}}}, "atoms_in_the_cell": {"In": 30, "O": 57, "Zn": 12}, "density_g_per_cm3": 6.648, "youngs_modulus_gpa": 102.535, "mean_coordination": 5.214, "mean_bond_length_angstrom": 2.125, "formation_energy_ev_per_atom": -1.706, "bulk_modulus_gpa": 109.648, "shear_modulus_gpa": 38.141, "failures": [], "structure_from_the_learned_potential": {"cubic_cell_side_angstrom": 10.894, "positions_angstrom": {"In": [[9.084, 6.728, 2.066], [1.128, 3.098, 9.029], [5.618, 5.691, 4.285], [5.358, 7.08, 6.935], [8.525, 0.136, 5.311], [3.257, 8.495, 4.082], [8.949, 3.684, 0.095], [6.092, 4.575, 1.308], [5.638, 2.641, 5.984], [0.087, 2.777, 5.549], [0.737, 5.636, 10.781], [2.453, 5.19, 7.089], [8.642, 9.774, 1.819], [4.088, 1.41, 8.592], [0.999, 8.745, 1.091], [9.537, 0.847, 10.229], [3.226, 2.738, 0.968], [4.32, 10.118, 0.805], [0.191, 3.363, 2.416], [6.112, 4.021, 8.969], [0.673, 0.096, 7.03], [8.228, 7.998, 5.118], [3.023, 3.798, 4.209], [8.386, 4.686, 5.272], [6.569, 10.295, 8.48], [3.198, 6.19, 1.867], [3.761, 6.453, 9.721], [0.208, 9.972, 3.967], [9.75, 8.615, 9.48], [2.992, 0.733, 3.717]], "O": [[9.398, 0.174, 3.377], [4.368, 4.658, 2.803], [7.376, 4.915, 10.456], [1.051, 0.83, 5.068], [5.748, 6.194, 8.779], [10.212, 10.058, 0.334], [1.962, 9.867, 2.882], [7.118, 3.59, 7.16], [9.678, 1.273, 6.594], [2.056, 2.341, 2.74], [6.744, 10.707, 1.447], [4.482, 3.301, 7.894], [9.505, 3.141, 3.974], [0.609, 6.227, 6.565], [7.116, 6.366, 5.846], [8.395, 10.192, 9.265], [4.868, 6.154, 0.547], [10.44, 4.441, 9.476], [2.263, 7.129, 0.251], [1.014, 4.284, 4.276], [7.803, 7.843, 0.645], [4.279, 1.052, 1.839], [9.994, 9.175, 5.575], [8.829, 7.031, 8.475], [4.49, 10.255, 4.326], [4.905, 7.546, 4.938], [1.572, 3.234, 7.003], [5.118, 3.16, 10.883], [2.649, 0.016, 7.946], [10.521, 7.368, 0.074], [3.989, 5.01, 5.666], [9.435, 6.344, 4.259], [5.673, 0.841, 7.212], [6.97, 6.033, 2.601], [3.91, 2.132, 4.968], [7.405, 2.88, 1.539], [10.045, 4.997, 1.443], [2.249, 4.994, 9.23], [4.438, 8.441, 2.066], [10.315, 8.452, 2.559], [10.399, 2.293, 0.691], [2.568, 1.955, 10.054], [3.288, 7.11, 7.777], [6.654, 3.845, 4.448], [7.389, 8.833, 3.353], [9.704, 4.07, 6.738], [0.421, 9.239, 8.22], [8.172, 2.268, 9.534], [6.861, 1.118, 4.506], [5.242, 0.217, 9.999], [2.428, 9.828, 0.027], [1.938, 4.457, 1.199], [2.019, 6.901, 3.438], [2.01, 9.07, 5.761], [0.244, 1.152, 8.902], [7.32, 9.602, 6.265], [5.084, 9.058, 7.635]], "Zn": [[7.447, 6.755, 9.849], [6.148, 10.551, 3.304], [1.679, 0.123, 9.75], [5.429, 10.192, 5.958], [7.775, 2.408, 3.351], [8.695, 2.6, 7.694], [6.234, 7.769, 1.89], [9.995, 5.618, 7.87], [3.066, 9.07, 7.467], [6.151, 1.521, 0.669], [0.508, 8.113, 6.633], [0.513, 6.173, 4.501]]}}, "structure_relaxed_by_dft": {"cubic_cell_side_angstrom": 10.869, "positions_angstrom": {"In": [[9.062, 6.709, 2.078], [1.109, 3.076, 9.025], [5.625, 5.686, 4.261], [5.306, 7.057, 6.902], [8.504, 0.127, 5.3], [3.25, 8.487, 4.065], [8.929, 3.686, 0.091], [6.081, 4.567, 1.286], [5.645, 2.612, 5.942], [0.09, 2.757, 5.535], [0.739, 5.626, 10.766], [2.458, 5.139, 7.083], [8.626, 9.745, 1.831], [4.073, 1.427, 8.559], [1.004, 8.738, 1.106], [9.507, 0.837, 10.229], [3.226, 2.736, 0.967], [4.318, 10.114, 0.802], [0.185, 3.349, 2.416], [6.098, 4.022, 8.927], [0.657, 0.088, 7.023], [8.196, 7.973, 5.131], [3.017, 3.82, 4.182], [8.372, 4.661, 5.271], [6.562, 10.266, 8.45], [3.208, 6.203, 1.855], [3.748, 6.445, 9.695], [0.223, 9.917, 3.993], [9.739, 8.597, 9.473], [2.967, 0.747, 3.712]], "O": [[9.394, 0.155, 3.38], [4.375, 4.654, 2.777], [7.364, 4.915, 10.417], [1.051, 0.823, 5.056], [5.725, 6.181, 8.748], [10.198, 10.035, 0.358], [1.958, 9.85, 2.868], [7.116, 3.565, 7.132], [9.656, 1.258, 6.583], [2.044, 2.343, 2.726], [6.738, 10.681, 1.441], [4.462, 3.319, 7.845], [9.48, 3.121, 3.968], [0.616, 6.185, 6.552], [7.088, 6.337, 5.846], [8.388, 10.169, 9.239], [4.882, 6.174, 0.54], [10.407, 4.43, 9.463], [2.264, 7.127, 0.24], [1.006, 4.272, 4.274], [7.791, 7.847, 0.64], [4.271, 1.059, 1.846], [9.961, 9.15, 5.599], [8.817, 7.03, 8.438], [4.465, 10.25, 4.317], [4.912, 7.551, 4.897], [1.569, 3.194, 7.0], [5.105, 3.165, 10.832], [2.632, 0.034, 7.92], [10.5, 7.351, 0.088], [3.986, 5.04, 5.64], [9.407, 6.328, 4.269], [5.656, 0.842, 7.192], [6.969, 6.022, 2.578], [3.903, 2.153, 4.938], [7.395, 2.872, 1.515], [10.023, 4.98, 1.453], [2.247, 4.966, 9.223], [4.414, 8.425, 2.06], [10.304, 8.416, 2.581], [10.389, 2.291, 0.68], [2.564, 1.947, 10.034], [3.253, 7.086, 7.751], [6.641, 3.835, 4.422], [7.373, 8.815, 3.361], [9.693, 4.043, 6.732], [0.445, 9.204, 8.221], [8.13, 2.251, 9.533], [6.843, 1.117, 4.501], [5.243, 0.229, 9.973], [2.433, 9.808, 0.034], [1.947, 4.46, 1.207], [2.023, 6.881, 3.432], [1.976, 9.043, 5.729], [0.222, 1.137, 8.891], [7.293, 9.583, 6.274], [5.055, 9.033, 7.628]], "Zn": [[7.424, 6.758, 9.813], [6.122, 10.539, 3.293], [1.672, 0.119, 9.734], [5.4, 10.164, 5.943], [7.749, 2.405, 3.33], [8.684, 2.576, 7.696], [6.212, 7.758, 1.872], [9.975, 5.601, 7.853], [3.03, 9.052, 7.467], [6.166, 1.515, 0.609], [0.502, 8.065, 6.637], [0.508, 6.162, 4.486]]}}, "run_times": ["melt and quench on the learned potential PET-MAD-S 1.6 (with VASP's single points, to correct its pressure), 5 runs (101 atoms): 2,074 to 7,752 s each on 16 vCPUs (AMD EPYC, Intel Xeon).", "r²SCAN+rVV10 relaxation in VASP, 6 runs (99 to 101 atoms): 752 to 5,717 s each on 16 vCPUs (AMD EPYC, Intel Xeon).", "r²SCAN response to a field in VASP, 4 runs (101 atoms): 1,685 to 3,630 s each on 16 vCPUs (AMD EPYC, Intel Xeon).", "r²SCAN+rVV10 force constants in VASP, 4 runs (101 atoms): 1,652 to 2,166 s each on 16 vCPUs (AMD EPYC, Intel Xeon).", "r²SCAN+rVV10 elastic constants in VASP, 6 runs (99 to 101 atoms): 2,103 to 3,864 s each on 16 vCPUs (AMD EPYC, Intel Xeon).", "HSE06 levels in VASP, 4 runs (101 atoms): 263 to 439 s each on 16 vCPUs (AMD EPYC, Intel Xeon).", "r²SCAN optical spectrum in VASP, 4 runs (101 atoms): 1,464 to 3,346 s each on 16 vCPUs (AMD EPYC, Intel Xeon).", "melt and quench on the learned potential PET-MAD-S 1.6 (99 atoms): 3,700 s on 16 vCPUs (AMD EPYC)."]}